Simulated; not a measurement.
{"formula": "Sm3WO6(BO3)", "space_group": "P6_3", "property": "Bader charges", "method": {"name": "r²SCAN, with Bader's analysis of the density", "program": "our DFT code", "known_error": "In our tests on ten compounds of lanthanides with 4f in the core, our DFT code's charge on the lanthanide was 0.03 to 0.08 e higher than VASP's, and no other element's differed by more."}, "notes": ["Sites are numbered by element in the order of the structure's list, and are given only where an element's atoms differ by 0.05 e or more.", "A Bader charge is not an oxidation state: in a salt it's usually smaller, and in an alloy it also counts how the atoms share the space.", "Our own script averages the atoms' charges, and gives any maximum of the density on a bond between two like atoms of a non-metal or metalloid to those atoms.", "The values leave out spin–orbit coupling.", "The remaining notes are on the crystal's structure and ground state.", "Sm is calculated as trivalent, with its 4f electrons held in the core, so their moment and levels are left out. Its PAW file is pslibrary's, regenerated with an added f projector that was set by agreement with VASP.", "Sm's empty 4f level may really lie below the conduction band, and narrow the gap.", "The gap in r²SCAN is usually too narrow, unless a real 4f level lies inside it.", "The ground state's values with spin–orbit coupling are our DFT code's without it, plus the changes that VASP finds in r²SCAN, since our DFT code can't add it with our PAW files that hold 4f electrons in the core."], "structure": {"cell": {"a": 8.602, "c": 5.457}, "sites": [["Sm", "6c", 0.0838, 0.3584, 0], ["W", "2b", "1/3", "2/3", 0.4583], ["B", "2a", 0, 0, 0.3409], ["O", "6c", 0.048, 0.1778, 0.3496], ["O", "6c", 0.1366, 0.6204, 0.229], ["O", "6c", 0.1992, 0.73, 0.6631]], "relaxed_in": "r²SCAN", "starting_structure": "a calculated one from the Materials Project"}, "values": {"mean_charges_e": {"Sm": 2.27, "W": 3.11, "B": 2.4, "O": -1.37}, "charges_of_unlike_sites_e": {"O1": -1.56, "O2": -1.31, "O3": -1.23}, "mean_basin_volumes_Å3": {"Sm": 14.9, "W": 8.9, "B": 1.4, "O": 13.3}}, "ground_state": {"method": "r²SCAN", "program": "our DFT code", "energy_above_hull_meV_per_atom": 0, "magnetic_order_without_4f_moments": "none"}, "run_times": {"this_property": ["Our DFT code, r²SCAN single point with Bader charges (28 atoms, 175 k-points): 24 s on 16 vCPUs (AMD EPYC)."]}}